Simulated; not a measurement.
{"formula": "La3Se4", "space_group": "I-43d", "property": "the elastic constants, and the bulk, shear and Young's moduli, in HSE06+D3", "method": {"name": "small strains in HSE06, starting from the crystal as relaxed in HSE06+D3", "program": "dft", "run_in": "HSE06+D3", "as_run": ["The DFT code strained the relaxed crystal in HSE06+D3. Its stresses are corrected for a coarse k-mesh by runs of r²SCAN+rVV10. r²SCAN has next to no gap there, so that correction is rough."], "in_general": "The crystal is relaxed in HSE06, with D3 dispersion if its ground state is in HSE06+D3 or has layers, chains or molecules, and strained slightly along each independent direction, in its magnetic order. Each cell's atoms are relaxed on a coarse k-mesh, and r²SCAN's change of stress on a fine one corrects for that, except in magnetic, correlated or nearly gapless insulators. The moduli are Hill's means at 0 K. The DFT code relaxes the crystal and each strained cell's atoms, and gives the stresses. Our own scripts combine them and fit the constants.", "caveats": ["Those differ slightly, which adds to the error of any difference between the runs, and can by itself fail a check."]}, "caution": "Some of these results are doubtful; see the notes after them.", "values": {"bulk_modulus_in_HSE06+D3_in_GPa": 80, "shear_modulus_in_HSE06+D3_in_GPa": 36, "Young's_modulus_in_HSE06+D3_in_GPa": 94}, "structure": {"cell": {"a": 8.894}, "sites": [["La", "12a", 0.375, 0, 0.25], ["Se", "16c", 0.0762, 0.0762, 0.0762]], "relaxed_in": "HSE06+D3", "starting_structure": "a measured one from the Crystallography Open Database"}, "notes_on_the_results": {"notes": ["The DFT code strained the relaxed crystal in HSE06+D3. Its stresses are corrected for a coarse k-mesh by runs of r²SCAN+rVV10. r²SCAN has next to no gap there, so that correction is rough.", "Elastic constants in GPa (atoms relaxed under strains of about 2%): C₁₁ = 133, C₁₂ = 53.8, C₄₄ = 33.6.", "A polycrystal, by Hill's mean: bulk modulus 80.3 GPa, shear modulus 35.9 GPa, Young's modulus 93.8 GPa, Poisson's ratio 0.31.", "With 64 k-points on the coarse mesh in place of 27, the bulk and shear moduli are 80.3 and 36.1 GPa, and single strains' stiffnesses move by up to 1%.", "Held at the hybrid's lattice and not its own, and with its atoms relaxed, r²SCAN+rVV10 gives a bulk modulus of 91.4 GPa and a shear modulus of 38.5 GPa."], "on_the_method": {"caveats": ["With 64 k-points on the coarse mesh in place of 27, the bulk and shear moduli are 80.3 and 36.1 GPa, and single strains' stiffnesses move by up to 1%."]}}, "run_times": {"this_calculation": ["r²SCAN+rVV10 relaxation in a fixed cell for the elastic constants, 3 runs (14 atoms, 8×8×8 k-mesh): from 38 s (3 steps) to 3.9 min (5 steps) on 16 vCPUs, summing to 6.8 min.", "HSE06+D3 relaxation in a fixed cell for the elastic constants, 2 runs (14 atoms, 3×3×3 k-mesh): 3.7 min (5 steps) and 7.1 min (6 steps) on 16 vCPUs.", "r²SCAN+rVV10 single point for the elastic constants, 4 runs (14 atoms): from 15 s (3×3×3 k-mesh) to 25 s (4×4×4 k-mesh) on 4 vCPUs (Intel Xeon), summing to 80 s.", "r²SCAN+rVV10 single point for the elastic constants, 2 runs (14 atoms, 8×8×8 k-mesh): 26 s each on 16 vCPUs (AMD EPYC).", "HSE06+D3 single point for the elastic constants, 2 runs (14 atoms, 4×4×4 k-mesh): 4.6 to 5.2 min each on 16 vCPUs (AMD EPYC).", "Together these used 7.6 vCPU-hours."]}}